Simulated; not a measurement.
{"material": "amorphous Sb₁₂Ge₁₁Te₇₇", "family": "infrared chalcogenide glasses", "design": {"base": "Te", "second": "Ge", "second_percent": 11, "third": "Sb", "third_percent": 12, "fourth": null, "fourth_percent": 0}, "nominal_atomic_percent": {"Ge": 11.0, "Sb": 12.0, "Te": 77.0}, "method": "One cell of this glass, which learned potentials quenched from the melt and DFT then relaxed. One cell's values scatter about the glass's. The melts were cooled under a load, which was chosen to bring six trial glasses near their measured densities. So fast a quench leaves more disorder than a real glass has, and the composition may really crystallise or unmix. VASP then calculated the cells in r²SCAN+rVV10 at one k-point, without spin. A cell counts as relaxed if no force is over 0.15 eV/Å. A learned potential proposes how the ions follow a strain or a field, and directions in which it slides are pinned. That can leave one cell's modulus a fifth too high. The moduli are Voigt's averages, an upper bound. Neighbours are counted within 0.4 Å of the sum of their covalent radii but not across four-membered rings, and their means are over the atoms. The mean bond length averages each kind of bond's median. The formation energy is from the elements' crystals and molecules, whose runs had their own cutoff and k-meshes, with no correction. The electrons' responses are plain r²SCAN's. The spectrum is of independent electrons on a finer mesh, with the empty bands raised by HSE06's shift. Tauc's line is fitted where α is 100,000 to 400,000 per cm. The index is at 1550 nm, from that spectrum alone. The index leaves out the defects' absorption, below the Tauc gap or under 0.25 eV in r²SCAN. A nearly gapless cell's index can be a fifth from the others'.", "check_against_measurements": {"summary": "Against measurements on chalcogenide films and glasses, this method's mean error, and its root-mean-square error in a change, were: density 3% low and 4% (32 cases, and 1 with no value); Young's modulus 14% low and 20% (32 cases); index 7% high and 11% (18 cases); dielectric constant κ 4% high and 24% (8 cases, and 2 with no value); Tauc gap 22% low and 29% (27 cases). Over amorphous materials of all sorts, they were 1% high and 2% for 50 bond lengths, and 1% high and 13% for 53 coordination numbers. Between like materials the Tauc gap did no better than predicting no change. There were too few cases to judge dielectric constant κ. No formation energy or thermal conductivity was compared.", "properties": {"density": {"bar": "met", "least_change_taken_as_resolved": "10%"}, "Young's modulus": {"bar": "missed, with an error in a change of 20%, against a bar of 13% and 44% for predicting no change", "least_change_taken_as_resolved": "22%"}, "refractive index": {"bar": "missed, with an error in a change of 11%, against a bar of 3.5% and 22% for predicting no change", "least_change_taken_as_resolved": "13%"}, "mean bond length": {"bar": "missed, with an error in a change of 2.7% among films, against a bar of 2% and 22% for predicting no change", "least_change_taken_as_resolved": "4%"}, "mean coordination number": {"bar": "missed, with an error in a change of 13% (15% among films), against a bar of 10% and 69% for predicting no change", "least_change_taken_as_resolved": "17%"}}, "failed": {"Tauc gap, between like materials": "an error in a change of 29%, against a bar of 9% and 24% for predicting no change"}}, "atoms_in_the_cell": {"Ge": 11, "Sb": 12, "Te": 77}, "density_g_per_cm3": 5.731, "youngs_modulus_gpa": 21.404, "mean_coordination": 2.6, "mean_bond_length_angstrom": 2.819, "formation_energy_ev_per_atom": 0.061, "refractive_index": 4.598, "tauc_gap_ev": 0.626, "bulk_modulus_gpa": 17.132, "shear_modulus_gpa": 8.285, "hse06_gap_between_levels_at_gamma_ev": 0.317, "failures": ["It gave no response to a field. Its gap in r²SCAN is under 0.25 eV, which is too narrow for a finite field."], "structure_from_the_learned_potential": {"cubic_cell_side_angstrom": 15.101, "positions_angstrom": {"Ge": [[1.473, 7.462, 11.739], [0.441, 10.41, 3.448], [4.018, 4.769, 2.283], [13.419, 3.208, 0.116], [5.97, 4.749, 8.594], [12.123, 2.17, 11.407], [9.797, 9.453, 10.677], [4.11, 11.281, 3.13], [1.738, 1.786, 5.743], [1.266, 12.817, 10.671], [5.452, 12.344, 6.662]], "Sb": [[14.496, 14.117, 2.983], [13.895, 10.397, 7.003], [2.637, 5.554, 5.445], [5.17, 0.804, 9.153], [8.686, 2.453, 10.75], [12.234, 8.693, 3.64], [6.608, 8.469, 8.06], [5.566, 3.159, 13.134], [0.472, 0.285, 13.822], [8.971, 6.104, 13.264], [7.287, 13.252, 2.822], [10.495, 0.297, 2.803]], "Te": [[4.024, 9.455, 13.834], [9.36, 1.358, 14.223], [0.679, 12.465, 4.987], [1.471, 13.269, 0.901], [3.625, 3.206, 9.222], [4.698, 5.871, 0.018], [11.726, 7.239, 13.882], [6.677, 8.868, 5.207], [1.317, 6.294, 14.048], [0.06, 8.412, 5.056], [1.525, 5.105, 2.827], [7.92, 2.824, 1.101], [11.817, 3.502, 2.279], [7.344, 9.815, 11.372], [14.994, 8.394, 0.255], [0.454, 5.553, 10.321], [5.151, 12.222, 9.253], [2.126, 14.721, 7.151], [3.494, 13.819, 2.818], [13.208, 6.511, 1.28], [11.64, 1.736, 7.079], [11.491, 11.076, 11.787], [8.281, 0.823, 4.464], [10.489, 6.961, 11.025], [7.538, 2.157, 8.158], [2.959, 3.383, 12.039], [4.893, 14.725, 5.796], [7.864, 11.809, 5.794], [12.151, 14.79, 4.992], [4.643, 12.054, 13.107], [7.427, 8.329, 13.902], [14.328, 14.764, 7.711], [9.603, 8.736, 2.478], [11.287, 3.712, 9.48], [11.918, 5.562, 5.853], [9.064, 7.384, 4.998], [7.947, 13.02, 9.631], [3.892, 10.519, 5.669], [14.674, 9.226, 11.254], [0.806, 1.477, 3.269], [13.157, 0.523, 0.343], [9.949, 12.601, 2.283], [4.151, 1.172, 0.015], [13.918, 13.853, 10.288], [6.316, 10.693, 1.941], [2.673, 14.748, 11.555], [6.762, 5.049, 11.197], [4.216, 6.931, 8.233], [10.088, 9.798, 8.13], [8.424, 6.347, 7.922], [13.801, 12.928, 13.657], [13.442, 10.597, 1.848], [2.124, 11.489, 8.69], [8.607, 14.209, 7.161], [4.07, 3.075, 5.611], [6.965, 6.864, 1.331], [6.37, 0.764, 11.763], [4.636, 2.216, 2.657], [11.267, 3.526, 13.546], [9.41, 5.084, 1.632], [12.727, 8.092, 8.267], [11.911, 11.975, 8.931], [10.004, 3.439, 5.644], [2.483, 9.63, 2.027], [0.41, 3.724, 6.897], [14.683, 2.055, 11.557], [1.857, 2.769, 14.886], [13.816, 4.023, 4.574], [7.395, 12.251, 13.458], [0.357, 7.115, 8.073], [10.954, 9.837, 14.414], [5.242, 6.108, 4.154], [10.564, 0.1, 11.214], [7.044, 14.526, 0.131], [11.717, 10.983, 5.302], [0.772, 11.19, 12.798], [3.943, 8.208, 11.263]]}}, "structure_relaxed_by_dft": {"cubic_cell_side_angstrom": 15.186, "positions_angstrom": {"Ge": [[1.464, 7.411, 11.733], [0.61, 10.28, 3.456], [3.595, 4.901, 2.232], [13.634, 3.232, 0.283], [5.96, 4.709, 8.844], [12.217, 2.251, 11.658], [9.8, 9.54, 10.954], [4.325, 11.243, 2.91], [1.817, 1.612, 5.77], [1.42, 12.804, 10.731], [5.694, 12.584, 6.586]], "Sb": [[14.701, 13.934, 2.964], [13.733, 10.637, 7.403], [2.326, 5.691, 5.446], [5.48, 0.55, 9.122], [8.659, 2.625, 10.912], [12.423, 8.687, 3.835], [6.431, 8.564, 8.058], [5.479, 3.31, 13.275], [0.476, 0.286, 13.785], [9.121, 6.075, 13.588], [7.515, 13.327, 2.506], [10.821, 0.519, 2.531]], "Te": [[3.998, 9.514, 13.801], [9.375, 1.31, 14.406], [1.057, 12.419, 4.828], [1.525, 13.294, 0.885], [3.703, 3.145, 9.246], [4.208, 5.999, 15.093], [11.814, 7.285, 14.127], [6.788, 8.947, 5.246], [1.233, 6.214, 14.082], [0.252, 8.362, 5.161], [1.096, 5.035, 2.916], [7.86, 2.831, 1.171], [11.917, 3.775, 2.315], [7.298, 9.761, 11.522], [15.1, 8.466, 0.243], [0.356, 5.515, 10.33], [5.126, 12.207, 9.164], [2.397, 14.658, 7.122], [3.744, 13.777, 2.477], [13.316, 6.563, 1.385], [11.428, 1.873, 7.545], [11.47, 11.134, 12.201], [8.27, 1.391, 3.579], [10.507, 7.031, 11.252], [7.544, 2.452, 8.215], [2.967, 3.437, 11.969], [5.251, 15.092, 5.991], [8.12, 11.969, 5.721], [11.968, 15.139, 5.032], [4.616, 12.146, 13.001], [7.336, 8.175, 14.11], [14.623, 14.293, 7.522], [9.788, 8.429, 2.636], [11.437, 3.838, 9.728], [12.455, 5.476, 6.018], [9.145, 7.283, 5.306], [7.871, 13.849, 9.272], [4.168, 10.713, 5.539], [14.837, 9.288, 11.214], [0.811, 1.262, 3.343], [13.346, 0.552, 0.38], [10.227, 12.857, 1.99], [4.118, 1.274, 15.185], [14.156, 13.867, 10.199], [6.604, 10.722, 1.804], [2.765, 14.84, 11.517], [6.729, 5.211, 11.322], [4.259, 6.715, 8.147], [9.91, 10.061, 8.41], [8.293, 6.434, 8.081], [13.919, 12.916, 13.715], [13.617, 10.521, 1.926], [2.403, 11.225, 8.917], [9.123, 14.406, 6.801], [3.921, 3.2, 5.602], [6.675, 6.639, 1.401], [6.435, 0.963, 11.898], [4.475, 2.394, 2.668], [11.475, 3.588, 13.808], [9.287, 5.303, 1.781], [12.543, 8.211, 8.356], [11.825, 12.122, 9.103], [10.166, 3.911, 6.16], [2.624, 9.539, 1.915], [0.142, 3.076, 7.121], [14.768, 2.013, 11.553], [1.731, 2.74, 14.884], [13.798, 3.347, 4.74], [7.403, 12.259, 13.223], [0.051, 7.191, 8.161], [10.77, 9.842, 14.645], [4.717, 6.463, 4.011], [10.572, 0.249, 11.421], [7.097, 14.615, 15.077], [11.904, 11.136, 5.326], [0.799, 11.211, 12.89], [4.001, 8.06, 11.394]]}}, "run_times": ["melt and quench on a learned NEP in LAMMPS, and an anneal on PET-MAD-S 1.6, 6 runs (100 atoms): 960 to 1,008 s each on 4 vCPUs (AMD EPYC).", "r²SCAN+rVV10 relaxation in VASP, 6 runs (100 atoms): 804 to 2,052 s each on 16 vCPUs (AMD EPYC, Intel Xeon).", "r²SCAN response to a field in VASP, with no result, 3 runs: 73 to 125 s each on 16 vCPUs (AMD EPYC, Intel Xeon).", "r²SCAN+rVV10 elastic constants in VASP, 6 runs (100 atoms): 898 to 2,511 s each on 16 vCPUs (AMD EPYC, Intel Xeon).", "HSE06 levels in VASP, 4 runs (100 atoms): 205 to 276 s each on 16 vCPUs (AMD EPYC, Intel Xeon).", "r²SCAN optical spectrum in VASP, 4 runs (100 atoms): 621 to 1,016 s each on 16 vCPUs (AMD EPYC, Intel Xeon).", "r²SCAN response to a field in VASP (100 atoms): 3,519 s on 16 vCPUs (AMD EPYC).", "r²SCAN+rVV10 force constants in VASP (100 atoms): 624 s on 16 vCPUs (AMD EPYC)."]}